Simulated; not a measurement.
{"formula": "TlAlGeS3", "space_group": "P2_1/m", "property": "band gap", "method": {"name": "HSE06, without phonons or spin–orbit coupling, but for the values that name the coupling", "program": "dft", "known_error": "In our tests on 56 compounds of Tl, Pb or Bi, HSE06 without spin–orbit coupling missed the measured gap by 0.5 eV on average, and was usually too wide."}, "notes": ["HSE06's band edges were sought on its k-mesh, at points where the ground state's bands lie at or near their edges, and where its own levels pointed to a narrower gap. So a place that symmetry doesn't fix is usually taken from those bands, and is only rough.", "The change that spin–orbit coupling makes to the gap is from HSE06 made self-consistent with it.", "In our tests on 16 gaps under 4 eV, HSE06 with the coupling was 0.2 eV narrower than measured on average, and it can be 1 eV narrower in an ionic crystal.", "Coordinates of k are in the reciprocal axes of the conventional cell."], "values": {"band_gap_eV": 1.11, "gap_type": "indirect", "valence_top_at": "near k = (0.5, 0.1, −0.5)", "conduction_bottom_at": "near k = (0, 0.48, 0.5)", "least_direct_gap_eV": 1.46, "least_direct_gap_at": "near k = (0.41, 0, 0.08)", "band_gap_with_spin_orbit_eV": 0.92, "least_direct_gap_with_spin_orbit_eV": 1.43}, "structure": {"cell": {"a": 8.073, "b": 3.593, "c": 10.081, "beta": 110.19}, "sites": [["Tl", "2e", 0.2228, 0.25, 0.2556], ["Al", "2e", 0.6257, 0.25, 0.1481], ["Ge", "2e", 0.1456, 0.25, 0.5592], ["S", "2e", 0.152, 0.25, 0.7917], ["S", "2e", 0.5937, 0.25, 0.9055], ["S", "2e", 0.6422, 0.25, 0.3962]], "relaxed_in": "r²SCAN", "starting_structure": "a calculated one from the Open Quantum Materials Database"}, "ground_state": {"method": "r²SCAN", "program": "dft", "energy_above_hull_meV_per_atom": 59, "band_gap_eV": 0.91, "band_gap_with_spin_orbit_eV": 0.71, "magnetic_order": "none"}, "run_times": {"this_property": ["HSE06 single point with band energies, 2 runs (12 atoms): 12 s (18 k-points, bands at 3 k-points) and 29 s (70 k-points, bands at 10 k-points) on 16 vCPUs (Intel Xeon).", "HSE06+SOC single point with band energies (12 atoms, 18 k-points, bands at 3 k-points): 87 s on 16 vCPUs (Intel Xeon).", "Together these used 34 vCPU-minutes."]}}